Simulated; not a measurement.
{"formula": "SrYAgSe3", "space_group": "C2/m", "property": "refractive index and optical absorption", "method": {"name": "r²SCAN+rVV10 by independent particles, moved to HSE06's gap, without excitons, local fields, phonons or spin–orbit coupling", "program": "dft", "known_error": "In our tests on 54 crystals with direct gaps over 1.2 eV, it missed the refractive index measured below the gap by 3% on average, while Abbe numbers were about a quarter too high, and absorption near the edge was often only half the measured."}, "notes": ["The onsets share the error of HSE06's gap. In our tests on 80 compounds of Cu or Ag, HSE06 missed the measured gap by 0.35 eV on average, and was usually too narrow.", "Coordinates of k are in the reciprocal axes of the conventional cell.", "The remaining notes are on the crystal's structure and ground state.", "r²SCAN+rVV10 puts Cu's and Ag's filled d levels too high, so such a compound's gap is typically 0.6 to 1.1 eV too narrow, and can close."], "caution": "Some of these results are doubtful; see the notes after them.", "structure": {"cell": {"a": 18.014, "b": 4.109, "c": 8.591, "beta": 103.2}, "sites": [["Ag", "4i", 0.0277, 0, 0.7119], ["Sr", "4i", 0.3684, 0, 0.9287], ["Y", "4i", 0.335, 0, 0.4121], ["Se", "2a", 0, 0, 0], ["Se", "2d", 0, 0.5, 0.5], ["Se", "4i", 0.1714, 0, 0.3595], ["Se", "4i", 0.1824, 0, 0.8259]], "relaxed_in": "r²SCAN+rVV10", "starting_structure": "a calculated one from the Open Quantum Materials Database"}, "values": {"refractive_index_at_long_wavelengths": 2.57, "electronic_permittivity": 6.6, "refractive_index_at_589_nm": 2.82, "refractive_index_at_589_nm_by_polarisation": {"at 7° from a": 2.77, "nearly perpendicular to the ab plane": 2.84, "along b": 2.84}, "birefringence_at_long_wavelengths": 0.043, "birefringence_at_589_nm": 0.075, "abbe_number": null, "onset_of_direct_absorption_at_1_per_μm_eV": 2.16, "onset_above_band_gap_eV": 0.64, "onset_of_direct_absorption_at_10_per_μm_eV": 3.17, "direct_absorption_at_589_nm_per_μm": 0.93, "efficiency_of_an_ideal_solar_cell_0.5_μm_thick_by_direct_absorption_percent": 15.6}, "ground_state": {"method": "r²SCAN+rVV10", "program": "dft", "energy_above_hull_meV_per_atom": 11, "magnetic_order": "none"}, "notes_on_the_results": {"notes": ["Every transition is moved up by 0.52 eV, which makes the least direct gap 1.59 eV, as in HSE06. The band gap in HSE06 is 1.52 eV, and without phonons nothing is absorbed between the two.", "The transition across r²SCAN+rVV10's least direct gap, at the zone-boundary point k = (1, 0, 0), is weak: its Kane energy 2|p|²/m is 0.01 eV, as a mean over polarisations. The first transition at that point whose mean Kane energy is 1 eV or more lies 1.11 eV higher.", "Direct absorption that is under 1 per μm, but can still matter in a thick piece, begins at the least direct gap of 1.59 eV.", "Some polarisation reaches 1 per μm at 1.86 eV, and at 2.65 eV all of them do, a spread of 0.79 eV. The first polarisation lies along b and the last at 44° from a, 90° apart.", "Up to 9 eV, the mean ε₂, smoothed by 0.1 eV, has peaks of 7.8 at 4.0 eV and 8.2 at 6.8 eV.", "Light of 589 nm lies above the direct gap, so the index there is the real part of a complex one, which we haven't tested and which can change fast with the wavelength. The mean index rises by 0.1876 from 656 to 486 nm, for an Abbe number of 9.7, which doesn't count, since the crystal absorbs at or near those wavelengths.", "Sunlight (AM1.5G) offers 28.2 mA/cm² above the band gap of 1.52 eV, of which a film 500 nm thick on a mirror, with no reflection at its front, absorbs 14.0 by direct transitions. With only the radiative loss of a perfect absorber with that gap, a film's efficiency would be 15.6%.", "The remaining notes are on the crystal's structure and ground state.", "The crystal lies 11 meV per atom above another structure of this formula, one from Alexandria in space group P2_1/m."]}, "run_times": {"this_property": ["HSE06 single point with band energies (12 atoms, 64 k-points, bands at 2 k-points): 31 s on 16 vCPUs (AMD EPYC).", "r²SCAN+rVV10 single point with independent-particle optics (12 atoms, 60 k-points, 30-point k-mesh for the optics, 165 bands, k·p interpolation between the k-points): 90 s on 4 vCPUs (AMD EPYC).", "r²SCAN+rVV10 single point with independent-particle optics (12 atoms, 60 k-points, 1 k-point for the optics, 39 empty bands): 39 s on 4 vCPUs (AMD EPYC).", "Together these used 17 vCPU-minutes."]}}